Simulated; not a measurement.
{"formula": "Y4Cu3Ga", "space_group": "Pmm2", "property": "magnetic ground state among collinear orders", "method": {"name": "r²SCAN", "program": "dft", "known_error": "On metals with no moment on V to Ni or in an f shell in our tests, it told rightly whether a magnet has a net moment or is an antiferromagnet in 4 of 7, gave moments to 7 of 18 that have no magnetic order, and made weak magnets' moments several times too large. Its competing phases and elements may have used any of our builds. Put on one zero, their energies agreed within 0.13 meV per atom in nine of ten, but about one magnetic run in fifty ended in another state."}, "notes": ["The moments are spins alone, and a site's is that within a sphere whose radius is about 0.4 of its atom's shortest bond.", "A label such as Y1 counts that element's sites, in the structure's order."], "caution": "Some of these results are doubtful; see the notes after them.", "values": {"magnetic_order": "ferrimagnetic", "kind_of_order_is_decided_in_this_method": false, "net_moment_μB_per_formula_unit": 0.07, "magnetisation_T": 0.005, "site_moments_μB": {"Y1": 0.08, "Y2": -0.07, "Y3": -0.06, "Y4": 0.07}, "spin_polarisation_at_fermi_level_percent": -4, "list_of_orders": [{"order": "weak moments", "energy_meV_per_magnetic_atom": 0}, {"order": "no moments", "energy_meV_per_magnetic_atom": 6.3}]}, "structure": {"cell": {"a": 3.783, "b": 4.405, "c": 10.644}, "sites": [["Y", "1a", 0, 0, 0], ["Y", "1b", 0, 0.5, 0.297], ["Y", "1c", 0.5, 0, 0.5081], ["Y", "1d", 0.5, 0.5, 0.7803], ["Cu", "1a", 0, 0, 0.7122], ["Cu", "1b", 0, 0.5, 0.5782], ["Cu", "1c", 0.5, 0, 0.2154], ["Ga", "1d", 0.5, 0.5, 0.0734]], "relaxed_in": "r²SCAN", "starting_structure": "a calculated one from the Alexandria database"}, "ground_state": {"method": "r²SCAN", "program": "dft", "energy_above_hull_meV_per_atom": 38}, "notes_on_the_results": {"notes": ["By their coarse meshes of k-points, the list's energies can be several meV off.", "The polarisation is averaged over about 0.1 eV, and is negative since it favours the minority spin.", "The magnetic order is undecided, since a rougher run with opposed spins, which are slight within the atomic spheres, ended near or below parallel spins and wasn't followed up. The values are for the lowest of the other states. Spins are opposed in all of the Y3–Y4 pairs at 3.64 Å and in none of the Y2–Y3 pairs at 3.67 Å. DFT often gives a metal weak moments that the real one lacks, so this one's may not be real.", "No state is clearly lower than this one, of those found from seven collinear starts. The list's distances and energies, per Y, are from rougher runs with fewer k-points, on the structure relaxed from parallel spins. With the two compared states relaxed and with the full k-points, the best other state whose large spins aren't parallel, which has no moments, lies 4.9 meV per Y higher. One rougher run, whose opposed spins are slight within the atomic spheres, ended 0.1 meV per Y above parallel spins, and isn't counted among the other states. So parallel spins may lead by less or not at all."]}}